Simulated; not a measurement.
{"formula": "Y3NiIn3Si2", "space_group": "P-62m", "property": "Bader charges", "method": {"name": "r²SCAN, with Bader's analysis of the density", "program": "our DFT code", "known_error": "In our tests on over 100 crystals, our DFT code's and VASP's mean charges of an element differed by 0.01 e in the median, and by about 0.3 e at most, in perchlorates, where our DFT code's match a calculation with all the electrons."}, "notes": ["A Bader charge is not an oxidation state: in a salt it's usually smaller, and in an alloy it also counts how the atoms share the space.", "Our own script averages the atoms' charges, and gives any maximum of the density on a bond between two like atoms of a non-metal or metalloid to those atoms.", "Electrons between the atoms, as in an electride, count as an atom's unless the density has a maximum there."], "values": {"mean_charges_e": {"Y": 1.58, "Ni": -0.9, "In": -0.25, "Si": -1.55}, "mean_basin_volumes_Å3": {"Y": 16.3, "Ni": 17.9, "In": 23.0, "Si": 26.8}}, "structure": {"cell": {"a": 7.196, "c": 4.224}, "sites": [["Y", "3f", 0.4046, 0, 0], ["Ni", "1a", 0, 0, 0], ["In", "3g", 0.7577, 0, 0.5], ["Si", "2d", "1/3", "2/3", 0.5]], "relaxed_in": "r²SCAN", "starting_structure": "a calculated one from the Alexandria database"}, "ground_state": {"method": "r²SCAN", "program": "our DFT code", "energy_above_hull_meV_per_atom": 96, "magnetic_order": "none"}, "run_times": {"this_property": ["Our DFT code, r²SCAN single point with Bader charges (9 atoms, 588 k-points): 27 s on 4 vCPUs (AMD EPYC)."]}}